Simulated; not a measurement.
{"film": "amorphous InGaZnO₄ of low density (5.53 g/cm³)", "defect": "an oxygen vacancy", "method": "Plane-wave PAW DFT in VASP 6.6.1, with the potentials In_d, Ga_d_GW, Zn, O and H, at 450 eV, in a periodic amorphous cell of about 72 metal atoms, made self-consistent at the one k-point (¼, ¼, ¼). Each run begins with a rough one in PBEsol, which in a charged cell gives a BRMIX warning, as it starts from neutral atoms. Every run is a single point at a structure that r²SCAN relaxed in our DFT code, in a cell that a learned potential had quenched. A defect's structure is a minimum from a search about one site. It needn't be the lowest there, nor its charge the stable one. The cell has one defect for about 100 O, and a uniform background cancels any charge. Its O are matched to the perfect film's by the least movement, which also names any vacant site, and a distance from the defect is from the nearest of that site and its H. r²SCAN and LAK are meta-GGAs, and HSE06 is a screened hybrid. A hyperfine coupling, as ESR or ENDOR sees it, is between the cell's one unpaired electron and a nucleus, with the atoms at rest, scalar relativity and no spin–orbit coupling. It has an isotropic (Fermi contact) part and a dipolar one, and its principal values include both. The core's polarisation is included for O, and left out for the metals. The nuclear g-factors are 5.586 for ¹H, −0.758 for ¹⁷O, 1.231 for ¹¹⁵In, 1.344 for ⁶⁹Ga and 0.350 for ⁶⁷Zn, from PySCF's table. An atom's spin is that within its own sphere, so the atoms' spins add up to less than one, and H's small sphere holds only about 37% of a neutral H atom's. The spread is the share of the atoms over which the spin lies, by the participation ratio of their spins' sizes. The pattern's standard deviation is that in field of all the ESR lines together, resolved splittings included, from the couplings of all the cell's In, Ga and H, taken as those isotopes, over all directions, at a g of 2 and in a much greater field. It isn't one line's width, and where one nucleus gives most of it, ESR may see separate lines. In, Ga and Zn count as bonded to O within 2.65, 2.35 and 2.5 Å, and to H within 2.45, 2.2 and 2.25, and H to O within 1.3.", "film's_making": "The film is modelled by 8 cubic, periodic and stoichiometric cells of 168 atoms, with no surface and no hydrogen of their own. A learned potential cooled each from a melt, at 10 K/ps from 1,900 to 700 K, in a swollen box that it then released, which left it less dense, with wider voids. r²SCAN relaxed the cells to zero pressure, though a cube keeps a shear stress of about 1 GPa, and aged them: it put a vacancy (neutral, and +2) or a proton at each O, or a hydride beside each metal atom, relaxed, undid that and relaxed again, and kept any form that was over 0.04 eV lower with no O–O or metal–metal bond. A wider search can still find lower ones. A sputtered or ALD film isn't made so, and its structure may differ.", "known_errors": "Such a form is almost never the stable one, and many sites have none. Of about 2,100, 99% lay over the mean of the two neighbouring charges in HSE06, and a neutral H atom by 1.7 to 3.2 eV. In eight small radicals in r²SCAN, each element's largest principal values were on average within 3% of those of PySCF with all electrons. In another, whose spin lies in a p orbital of O, r²SCAN's isotropic part there was 50% too large, and HSE06's 4%. At a Zn with spin in its d shell, the core's term that is left out can exceed the isotropic coupling. In six defects' cells in r²SCAN, four k-points moved the largest isotropic coupling by at most 3%, though in three the gap closed, so a larger cell, which wasn't tried, might not hold the electron so. LAK's and HSE06's values are at r²SCAN's structure, and would differ at their own. No second code has repeated a film.", "lab_check": "Against the largest principal values at ten nuclei, of interstitial Zn in ZnSe, H in CaF₂, muonium in MgO and the radicals ZnH, GaO and InO, HSE06's median miss was 5%, with eight within 30%, which passes our bars of 15% and three quarters. r²SCAN's was 5%, and LAK's 6%. But the only Ga and In among them, in GaO and InO, were 46 and 68% too small in HSE06, 30 and 44% in r²SCAN, and 10 and 12% in LAK. We found no measured coupling of a vacancy, or in a film.", "series": "Hyperfine couplings: oxygen vacancies in amorphous InGaZnO₄ of low density (5.53 g/cm³)", "cell": {"name": "cell 4, site 130", "atoms_with_no_defect": "In24 Ga24 Zn24 O96", "side_Å": 13.16, "film's_density_g/cm³": 5.53}, "charge": "+1", "metals_about_the_vacant_site_in_the_perfect_film": "In2GaZn", "atoms_within_4_Å_of_the_defect_or_described_below,_by_their_numbers_in_this_cell,_xyz_in_Å": "the vacant site: 0.00 0.00 0.00; Ga 30: -0.69 1.37 -0.67; Zn 70: 0.51 -1.55 -1.18; O 142: -1.12 1.95 1.02; In 19: 2.22 1.18 -0.33; O 73: -0.59 -1.57 2.11; O 117: 2.19 -0.60 -1.52; O 122: 0.76 2.37 -1.27; In 4: -1.87 0.27 2.20; O 152: 1.83 1.55 1.72; O 150: -1.94 1.06 -1.97; O 136: 1.43 -2.70 0.18; Ga 39: 1.09 -2.19 2.00; O 79: -3.29 0.09 0.59; O 133: -0.60 -2.41 -2.42; Zn 55: 0.31 2.41 2.51; O 106: -0.47 0.94 3.63; O 82: 3.79 0.04 0.78; Ga 36: 1.09 4.19 -1.52", "electrons": "one more than O²⁻, OH⁻, H⁻ and H₂ need", "spin's_spread": {"r²SCAN": 0.052, "LAK": 0.051, "HSE06": 0.043}, "atom_with_the_most_spin_in_its_sphere": {"r²SCAN": "Ga 30", "LAK": "Ga 30", "HSE06": "Ga 30"}, "nuclei,_which_are_any_H_and_the_atoms_with_the_most_spin_or_contact_density": [{"nucleus": "⁶⁹Ga of atom 30", "neighbours": "O at 1.83, 1.84 and 1.86 Å; nearest metal In at 2.94 Å", "from_the_defect_Å": 1.67, "in_the_perfect_film": "O at 1.83, 1.84, 1.85 and 1.86 Å; nearest metal In at 2.90 Å", "moved_from_there_Å": 0.26, "spin_in_s,_p_and_d": {"r²SCAN": "0.071 0.081 0.014", "LAK": "0.071 0.080 0.013", "HSE06": "0.074 0.085 0.016"}, "isotropic_coupling_MHz": {"r²SCAN": 1382, "LAK": 1378, "HSE06": 1408}, "principal_values_MHz": {"r²SCAN": [1323, 1326, 1496], "LAK": [1316, 1319, 1501], "HSE06": [1346, 1350, 1528]}}, {"nucleus": "¹⁷O of atom 142", "neighbours_(and_how_many_O_each_metal_has)": "Ga at 1.84 Å (3 O), Zn at 2.07 Å (4 O), Zn at 2.12 Å (4 O), In at 2.18 Å (6 O)", "from_the_defect_Å": 2.47, "in_the_perfect_film": "Ga at 1.84 Å (4 O), Zn at 1.98 Å (4 O), Zn at 2.10 Å (4 O), In at 2.23 Å (6 O)", "moved_from_there_Å": 0.22, "spin_in_s,_p_and_d": {"r²SCAN": "0.005 0.054 0.000", "LAK": "0.005 0.057 0.000", "HSE06": "0.005 0.052 0.000"}, "isotropic_coupling_MHz": {"r²SCAN": -41.6, "LAK": -42.5, "HSE06": -41.4}, "principal_values_MHz": {"r²SCAN": [-30.6, -30.9, -63.5], "LAK": [-31.6, -31.9, -64.0], "HSE06": [-30.4, -30.9, -62.9]}}, {"nucleus": "⁶⁷Zn of atom 70", "neighbours": "O at 1.87, 1.95 and 2.00 Å; nearest metal In at 3.02 Å", "from_the_defect_Å": 2.02, "in_the_perfect_film": "O at 1.89, 1.94, 2.02 and 2.06 Å; nearest metal In at 3.06 Å", "moved_from_there_Å": 0.12, "spin_in_s,_p_and_d": {"r²SCAN": "0.019 0.025 0.012", "LAK": "0.016 0.024 0.014", "HSE06": "0.020 0.025 0.010"}, "isotropic_coupling_MHz": {"r²SCAN": 83.1, "LAK": 71.1, "HSE06": 84.6}, "principal_values_MHz": {"r²SCAN": [75.9, 79.4, 94.2], "LAK": [63.2, 66.8, 83.4], "HSE06": [77.6, 80.5, 95.7]}}, {"nucleus": "¹⁷O of atom 117", "neighbours_(and_how_many_O_each_metal_has)": "Zn at 1.95 Å (3 O), Zn at 2.06 Å (4 O), In at 2.14 Å (6 O), In at 2.14 Å (5 O)", "from_the_defect_Å": 2.73, "in_the_perfect_film": "Zn at 1.99 Å (4 O), Zn at 2.02 Å (4 O), In at 2.09 Å (6 O), In at 2.16 Å (6 O)", "moved_from_there_Å": 0.08, "spin_in_s,_p_and_d": {"r²SCAN": "0.006 0.046 0.000", "LAK": "0.006 0.050 0.000", "HSE06": "0.007 0.043 0.000"}, "isotropic_coupling_MHz": {"r²SCAN": -55.2, "LAK": -56.9, "HSE06": -58.2}, "principal_values_MHz": {"r²SCAN": [-45.7, -46.2, -73.7], "LAK": [-47.8, -48.0, -74.9], "HSE06": [-48.9, -49.4, -76.4]}}, {"nucleus": "⁶⁹Ga of atom 36", "neighbours": "O at 1.84, 1.85, 1.85 and 1.86 Å; nearest metal Zn at 3.11 Å", "from_the_defect_Å": 4.58, "in_the_perfect_film": "O at 1.84, 1.84, 1.84 and 1.86 Å; nearest metal Zn at 3.11 Å", "moved_from_there_Å": 0.04, "spin_in_s,_p_and_d": {"r²SCAN": "0.006 0.007 0.001", "LAK": "0.005 0.007 0.001", "HSE06": "0.006 0.007 0.001"}, "isotropic_coupling_MHz": {"r²SCAN": 109, "LAK": 100, "HSE06": 102}, "principal_values_MHz": {"r²SCAN": [103, 104, 118], "LAK": [95, 95, 110], "HSE06": [97, 98, 113]}}, {"nucleus": "¹¹⁵In of atom 19", "neighbours": "O at 2.10, 2.11, 2.12, 2.14 and 2.23 Å; nearest metal Ga at 2.94 Å", "from_the_defect_Å": 2.54, "in_the_perfect_film": "O at 2.15, 2.15, 2.16, 2.18, 2.23 and 2.32 Å; nearest metal Ga at 2.90 Å", "moved_from_there_Å": 0.23, "spin_in_s,_p_and_d": {"r²SCAN": "0.003 0.002 0.004", "LAK": "0.002 0.001 0.004", "HSE06": "0.004 0.003 0.004"}, "isotropic_coupling_MHz": {"r²SCAN": 104, "LAK": 63, "HSE06": 122}, "principal_values_MHz": {"r²SCAN": [95, 96, 120], "LAK": [53, 55, 80], "HSE06": [112, 113, 142]}}], "ESR_pattern's_standard_deviation_mT": {"whole": {"r²SCAN": 57.1, "LAK": 56.1, "HSE06": 58.3}, "without_the_nucleus_that_adds_most": {"r²SCAN": 14.3, "LAK": 10.0, "HSE06": 15.1}}, "run_times": ["r²SCAN single point with spin, and hyperfine couplings, in VASP (167 atoms): 2,491 s on 16 vCPUs (Intel Xeon).", "LAK single point with spin, and hyperfine couplings, in VASP (167 atoms): 2,662 s on 16 vCPUs (AMD EPYC).", "HSE06 single point with spin, and hyperfine couplings, in VASP (167 atoms): 4,390 s on 32 vCPUs (Intel Xeon)."]}